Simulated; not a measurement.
{"step": "SiI2CH3* → SiICH3* + I*", "face": "TaSi₂(10-12)", "about": "Part of a network of reactions for the thermal atomic layer deposition of TaSi2 on itself. The slab was cut from the crystal at rev-vdW-DF2's lattice (a = 4.800, c = 6.586 Å), and is 7.6 Å thick, with its lowest 52% of atoms held and Si outermost. In rev-vdW-DF2 it had the lowest surface energy of 24 endings of 6 low-index faces that aren't polar, each in its smallest cell, at chemical potentials midway between those of the film's equilibria with its two neighbouring solids. In rev-vdW-DF2's tests of this slab with Cl, CO and an adatom, a finer k-mesh than the energies' moved an energy of adsorption by up to 0.009 eV (0.6%), a wider cell (where the site was the same) by 0.01 eV (0.7%), and more held layers by 0.06 eV (3.8%), where the percentages are of those energies' mean size.", "method": "Plane-wave PAW DFT in our DFT code. rev-vdW-DF2 made the structures and vibrations, from starts that learned potentials proposed, and r²SCAN+rVV10, optB88-vdW and RPBE are single points on those structures. optB88-vdW is close kin to rev-vdW-DF2, so their agreement shows little, and RPBE has no dispersion, so it binds large fragments too weakly. A star marks what is adsorbed. Each fragment is alone in its cell on a clean face, where a film that grows is crowded and rough. Energies are electronic, with no zero-point energy unless they say so. The slab is Ta27Si60, with its lowest 45 atoms held, in a cell of 1.53 nm² by 25 Å, with a dipole correction. Its k-mesh is 2×2 shifted for structures and 3×3 shifted for energies, which are extrapolated from a Gaussian smearing of 0.2 eV. Each energy had a search for lower electronic states. rev-vdW-DF2's also tested for a magnet, and the other methods have spin only where it found one. Wavenumbers are with the slab held still, so by the reduced mass the stretch of a bond to one of its atoms is too low, by up to about half where that atom is much the lighter. Reactants and products are each at their lowest found, and apart, from runs that aren't among those timed here. Atoms count as bonded within 1.22 times the sum of their covalent radii plus 0.1 Å, and hollows of different stacking aren't told apart.", "search": "The learned potential PET-MAD began 18 scans and 40 guesses with the bonds half made, and refined the lowest, which it also tried at 24 other places. Another learned potential climbed from 32 copies of the lowest tops. DFT tried 3 of the lowest paths, and a lower one may exist. Moves between sites and conformers are taken to be faster than the step. One calculator jumped between all these structures, which is the likely cause of any warning on its trajectory's energy.", "known_errors": ["Against 15 barriers of small molecules on Ru, Rh, Ir and NiAl, derived from measurements (three are those of functionals that match molecular beams, one of them RPBE), the mean absolute error was 0.41 eV (46% of the mean size) in rev-vdW-DF2, 0.50 (55%) in r²SCAN+rVV10, 0.35 (39%) in optB88-vdW and 0.16 (18%) in RPBE. On average rev-vdW-DF2 put the 7 from the gas 0.56 eV (77%) too low, the 5 splittings on the surface 0.29 eV (31%) too low and the 3 recombinations 0.28 eV (22%) too high. In rev-vdW-DF2, 29 differences between them of over 0.2 eV (0.87 on average) were 58% off, and 86% had the right sign. So rev-vdW-DF2 missed our pass mark (0.2 eV and 25%, with differences under 50% off and 85% right in sign). RPBE met it. Trends between faces are barely tested. No measured case had a halogen, a precursor or a large ligand, or was on Mo or a silicide.", "A random 162 steps were searched again on PET-MAD alone, about three times as hard and from another seed. In rev-vdW-DF2 its top was over 0.1 eV lower (about 14% of a typical barrier) in 24, and that much higher in 11. Only 10 of the lower ones were converged saddles that lead to the products, and those were at most 0.5 eV lower.", "As a test of the program alone, VASP made r²SCAN+rVV10 single points on the same structures for 1099 steps of smaller fragments without spin. Its barriers differed from our DFT code's by a mean 0.004 eV (0.6% of their mean size), and by at most 0.03."], "outcome": "The top is a saddle that was converged on DFT's forces, with a negative curvature along its mode. DFT relaxations from its two sides gave the structures before and after it. Those could stop at 0.05 eV/Å, so either may be a shelf and no true minimum.", "top_above_the_reactants_eV": {"rev-vdW-DF2": 0.11, "r²SCAN+rVV10": 0.12, "optB88-vdW": 0.11, "RPBE": 0.14, "range": "0.03 eV, 25% of their mean size (0.01 eV without RPBE)"}, "reaction_energy_eV": {"rev-vdW-DF2": -0.42, "r²SCAN+rVV10": -0.47, "optB88-vdW": -0.41, "RPBE": -0.18, "range": "0.29 eV, 78% of their mean size (0.06 eV without RPBE)", "signs": "agree"}, "rates": {"about": "By transition-state theory, at kT/h over the highest in free energy of the top and the two sides, with no tunnelling, diffusion or count of equivalent paths. Where two fragments meet, a constant is per site, and is to be multiplied by both coverages. The adsorbate's atoms vibrate harmonically on a rigid slab, with imaginary modes and those under 50 cm⁻¹ raised to that, which understates the entropy of what is loosely bound.", "°C": [200, 300, 400], "forward": {"rev-vdW-DF2_zero_point_change_to_the_top_eV": -0.01, "rev-vdW-DF2_prefactor_over_the_top_at_300_°C_per_s": "5.1e+12", "log10_rate_constant_per_s": {"rev-vdW-DF2": [11.6, 11.8, 12.0], "r²SCAN+rVV10": [11.6, 11.8, 11.9], "optB88-vdW": [11.6, 11.8, 12.0], "RPBE": [11.3, 11.6, 11.8], "range": [0.3, 0.2, 0.2], "range_without_RPBE": [0.0, 0.0, 0.1]}}, "backward": {"rev-vdW-DF2_zero_point_change_to_the_top_eV": -0.02, "rev-vdW-DF2_prefactor_over_the_top_at_300_°C_per_s": "8.7e+12", "log10_rate_constant_per_s": {"rev-vdW-DF2": [7.4, 8.4, 9.1], "r²SCAN+rVV10": [6.9, 7.9, 8.7], "optB88-vdW": [7.6, 8.5, 9.2], "RPBE": [9.6, 10.2, 10.6], "range": [2.7, 2.3, 1.9], "range_without_RPBE": [0.7, 0.6, 0.5]}}}, "in_rev-vdW-DF2": {"apart": {"SiI2CH3*": "Si to 1 Ta; I to 1 Ta", "SiICH3*": "Si to 1 Si and 1 Ta; I to 1 Si and 1 Ta", "I*": "I to 1 Si and 2 Ta"}, "along_the_path": {"before": {"eV_against_the_top_on_the_structures_mesh": -0.11, "parting_Si5–I7_Å": 2.69, "bonded": "Si to 1 Ta; I to 1 Ta"}, "top": {"eV_against_the_top_on_the_structures_mesh": 0.0, "parting_Si5–I7_Å": 3.25, "bonded": "Si to 1 Ta; I to 1 Si and 1 Ta"}, "after": {"eV_against_the_top_on_the_structures_mesh": -0.2, "parting_Si5–I7_Å": 4.26, "bonded": "Si to 1 Si and 1 Ta; I to 1 Si and 1 Ta"}}, "at_the_top": {"bonds_to_the_slab_Å": {"Si5–Ta(s)": [2.52], "I7–Si(s)": [2.9], "I7–Ta(s)": [3.05]}, "own_bonds_Å": {"C1–H2": 1.1, "C1–H3": 1.1, "C1–H4": 1.1, "C1–Si5": 1.89, "Si5–I6": 2.53}, "bader_charge_e": -0.44, "bader_charges_e": {"C1": -0.73, "H2": 0.04, "H3": 0.03, "H4": 0.04, "Si5": 1.06, "I6": -0.47, "I7": -0.4}, "work_function_eV": {"clean": 4.94, "with_it": 4.77}, "d_band_centre_of_the_bonded_atoms_when_clean_eV": 0.62, "largest_move_of_a_slab_atom_Å": 0.18, "wavenumbers_cm-1": "80i 19 28 40 48 70 87 118 143 179 213 333 670 712 774 1215 1382 1390 2930 3013 3027", "structure_Å": "C1 0.00 0.00 3.04; H2 0.68 -0.81 3.35; H3 0.59 0.84 2.64; H4 -0.56 0.33 3.93; Si5 -1.18 -0.67 1.73; I6 -2.35 -2.49 3.03; I7 -3.34 1.76 1.80; Ta(s) -1.29 -0.56 -0.79; Ta(s) -2.70 2.35 -1.13; Si(s) -5.17 1.24 -0.39"}}, "notes_on_the_results": {"doubts": ["I* moves an atom of the slab by 1.39 Å, so it doesn't simply lie on the face as that was cut."]}, "run_times": ["a search for a fragment's poses with the learned potential PET-MAD (94 atoms): 819 s on 16 vCPUs (Intel Xeon).", "a search for a step's saddles with the learned potential PET-MAD (94 atoms): 510 s on 16 vCPUs (Intel Xeon).", "rev-vdW-DF2 search for a saddle and its ends in our DFT code, with the learned potential PET-MAD choosing the steps (94 atoms): 966 s on 16 vCPUs (AMD EPYC).", "rev-vdW-DF2 relaxation of a slab in our DFT code (87 atoms): 36 s on 16 vCPUs (AMD EPYC).", "rev-vdW-DF2 single point on a slab in our DFT code, with a search for lower electronic states, 3 runs (87 to 94 atoms): 24 to 391 s each on 16 vCPUs (AMD EPYC).", "r²SCAN+rVV10 single point on a slab in our DFT code, with a search for lower electronic states, 2 runs (87 to 94 atoms): 135 to 489 s each on 16 vCPUs (AMD EPYC, Intel Xeon).", "optB88-vdW single point on a slab in our DFT code, with a search for lower electronic states, 2 runs (87 to 94 atoms): 43 to 289 s each on 16 vCPUs (AMD EPYC, Intel Xeon).", "RPBE single point on a slab in our DFT code, with a search for lower electronic states, 2 runs (87 to 94 atoms): 48 to 189 s each on 16 vCPUs (AMD EPYC, Intel Xeon).", "searches for saddles and their ends with a learned potential, and not DFT (94 atoms): 23 s on one shared H100.", "rev-vdW-DF2 force constants of an adsorbate by finite differences in our DFT code, 2 runs (94 atoms): 343 to 785 s each on 16 vCPUs (AMD EPYC, Intel Xeon)."]}